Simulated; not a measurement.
{"formula": "Ba2NbO4", "space_group": "Pnma", "property": "Bader charges", "method": {"name": "r²SCAN, with Bader's analysis of the density", "program": "our DFT code", "known_error": "In our tests on over 100 crystals, our DFT code's and VASP's mean charges of an element differed by 0.01 e in the median, and by about 0.3 e at most, in perchlorates, where our DFT code's match a calculation with all the electrons."}, "notes": ["Sites are numbered by element in the order of the structure's list, and are given only where an element's atoms differ by 0.05 e or more.", "A Bader charge is not an oxidation state: in a salt it's usually smaller, and in an alloy it also counts how the atoms share the space.", "Our own script averages the atoms' charges, and gives any maximum of the density on a bond between two like atoms of a non-metal or metalloid to those atoms.", "Electrons between the atoms, as in an electride, count as an atom's unless the density has a maximum there.", "The remaining notes are on the crystal's structure and ground state.", "Without a U, r²SCAN can turn an insulating oxide or halide with moments into a metal.", "r²SCAN can give a metal moments that are too large, or that the real one lacks, and can choose the wrong order."], "caution": "The crystal's structure or ground state is in some doubt; see the notes after the results.", "structure": {"cell": {"a": 7.51, "b": 5.988, "c": 11.454}, "sites": [["Ba", "4c", 0.0223, 0.25, 0.2242], ["Ba", "4c", 0.3234, 0.25, 0.9131], ["Nb", "4c", 0.3025, 0.25, 0.5728], ["O", "4c", 0.2411, 0.25, 0.407], ["O", "4c", 0.4924, 0.25, 0.6832], ["O", "8d", 0.1817, 0.5104, 0.6139]], "relaxed_in": "r²SCAN", "starting_structure": "a guess, made by putting other elements into another crystal's structure, and relaxing or resizing it with learned potentials"}, "values": {"mean_charges_e": {"Ba": 1.54, "Nb": 2.17, "O": -1.31}, "charges_of_unlike_sites_e": {"O1": -1.37, "O2": -1.34, "O3": -1.27}, "mean_basin_volumes_Å3": {"Ba": 24.5, "Nb": 16.4, "O": 15.8}}, "ground_state": {"method": "r²SCAN", "program": "our DFT code", "energy_above_hull_meV_per_atom": 100, "magnetic_order": "ferromagnetic", "kind_of_order_is_decided_in_this_method": false}, "notes_on_the_results": {"notes": ["The remaining notes are on the crystal's structure and ground state.", "The crystal's relaxation began in space group P2_1/c with 28 atoms in the primitive cell, and ended within 0.03 Å of the higher symmetry of space group Pnma.", "Another structure of this formula, one from Alexandria in space group I4/mmm, lies 94 meV per atom below the crystal.", "The magnetic order is undecided, since a rougher run with opposed spins, which are slight within the atomic spheres, ended near or below parallel spins and wasn't followed up.", "The ground state's Fermi level lies about 1.7 eV above a gap of about 2.2 eV, with 4 electrons between them for every 28 atoms."]}, "run_times": {"this_property": ["Our DFT code, r²SCAN single point with Bader charges (28 atoms, 180 k-points, spin-polarised): 1.9 min on 16 vCPUs (AMD EPYC)."]}}